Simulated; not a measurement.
{"formula": "BiCrSe2", "space_group": "R-3m", "property": "plasma frequency and Fermi velocity", "method": {"name": "r²SCAN+rVV10", "program": "The DFT code and BoltzTraP2 26.3.1", "known_error": "In our tests on 28 metals, its plasma frequencies missed the measured ones by 13% in the median and were mostly too high, most of all in the magnets Fe and FeSn, at 1.7 and 2.6 times the measured."}, "notes": ["BoltzTraP2 interpolated the bands from 299 irreducible k-points. The sums over the Fermi surface are at 300 K, without spin–orbit coupling. The plasma frequency is Drude's, unscreened. All electrons are taken to have one mean free path λ, which isn't calculated. Correlations that make electrons heavier are left out.", "These are the figures of the magnetic order that is given, and can change much with that order.", "The remaining notes are on the crystal's structure and ground state.", "Without a U, r²SCAN+rVV10 can turn an insulating sulfide or selenide with moments into a metal, as r²SCAN did GaV₄S₈ in our tests, though most such metals had no gap in HSE06 either.", "r²SCAN+rVV10 can give a metal moments that are too large, or that the real one lacks, and can choose the wrong order."], "caution": "The crystal's structure or ground state is in some doubt; see the notes after the results.", "values": {"plasma_frequency_eV": 4.47, "rms_fermi_velocity_1e5_m_per_s": 11.4, "resistivity_times_mean_free_path_1e-16_ohm_m2": 28.1, "lowest_plasma_frequency_eV": 0.93, "highest_plasma_frequency_eV": 5.44, "resistivity_times_mean_free_path_along_best_axis_1e-16_ohm_m2": 19.1, "resistivity_times_mean_free_path_along_worst_axis_1e-16_ohm_m2": 597}, "structure": {"cell": {"a": 3.628, "c": 25.661}, "sites": [["Bi", "3a", 0, 0, 0], ["Cr", "3b", 0, 0, 0.5], ["Se", "6c", 0, 0, 0.113]], "relaxed_in": "r²SCAN+rVV10", "starting_structure": "a calculated one from the Alexandria database"}, "ground_state": {"method": "r²SCAN+rVV10", "program": "dft", "energy_above_hull_meV_per_atom": 16, "magnetic_order": "antiferromagnetic", "kind_of_order_is_decided_in_this_method": false}, "notes_on_the_results": {"notes": ["The plasma frequency is 5.44 eV in the ab plane and 0.93 along c, with a root mean square of 4.47. On their own k-mesh, these sums have 0.14 states per eV and atom at the Fermi level.", "The resistivity times λ is 19.1 × 10⁻¹⁶ Ω m² in the ab plane and 597 along c, with a harmonic mean of 28.1.", "The remaining notes are on the crystal's structure and ground state.", "The magnetic order is undecided, since the lowest states are too close to rank with confidence.", "Spin–orbit coupling takes the ground state's density of states at the Fermi level from 0.14 to 0.19 per eV per atom."]}, "run_times": {"this_property": ["r²SCAN+rVV10 single point with band energies, 5 runs (8 atoms, 1,600 k-points, spin-polarised): from 28 s (bands at 44 k-points) to 47 s (bands at 320 k-points) on 16 vCPUs (AMD EPYC), summing to 2.9 min.", "BoltzTraP2, band interpolation and Boltzmann transport, 3 runs (8 atoms, 16 bands): from 12 s (299 irreducible k-points) to 17 s (132 irreducible k-points) on 4 vCPUs (Intel Xeon), summing to 45 s.", "Together these used 50 vCPU-minutes."]}}